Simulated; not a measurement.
{"material": "amorphous Si₀.₈Hf₀.₂O₁.₇₁N₀.₁₉ on 4H-SiC", "family": "amorphous insulators on GaN and silicon carbide", "design": {"channel": "4H-SiC", "host": "Si", "guest": "Hf", "share": 0.2, "nitrogen": 0.1}, "what": "one cell of amorphous Si₀.₈Hf₀.₂O₁.₇₁N₀.₁₉", "formula": "Hf8N8O68Si32", "method": "Quenched from the melt with the learned potential PET-MAD, which also gave the vibrations, and relaxed with its cell in r²SCAN (our DFT code). The gap with vibrations is from one snapshot, so its difference from the gap at rest is noisy. A gap is at Γ. It passes over one filled level for every 20 anions, and up to as many empty ones that are spread over fewer than ten atoms. The optical permittivity is from r²SCAN in VASP.", "check_against_measurements": {"summary": "Barriers for holes were compared with 18 photoemission values from three groups, mostly of simple oxides on GaN. A change of insulator within one group's values was 0.63 eV off, against 1.03 eV for predicting no change, but among the metal oxides alone it was hardly better than predicting no change. Barriers for electrons failed the same check (1.6 eV off, no better than no change), and oxynitrides, the interface's own dipole and the other properties are unchecked.", "properties": {"barrier for holes": {"bar": "missed, with an error in a change of 0.63 eV, where 0.5 was allowed and predicting no change gives 1.03", "least_change_taken_as_resolved": "0.65 eV"}}, "failed": {"barrier for electrons": "an error in a change of 1.63 eV, against a bar of 0.50 and 1.60 for predicting no change"}}, "known_limit": "Against 12 measured cases on GaN and SiC, ten of this method's conduction edges were within about 0.8 eV, as often high as low. MgO's was about 3 eV too low, and that of an oxide of Al and Ti 1.5 eV too high. So a change in the barrier for electrons between insulators was no better than predicting none.", "caveats": ["By our own rule, a cell is partly crystallised if its cations' strongest Bragg peak is over half a perfect crystal's. Glassy ones have 0.15 to 0.4 of it, and some lie between.", "The hybrid's gaps of these glasses can miss those of real films by about 2 eV either way. Silica's is 9.9 eV against a measured 8.9 (Afanas'ev and Stesmans, 2000), and MgO's barriers on GaN are 2.3 eV for holes and 0.1 for electrons, against a measured 1.2 and 2.8 (Supardan and colleagues, 2019)."], "quench_ps": 13.8, "partly_crystallised": false, "density_g_cm3": 3.688, "optical_permittivity_zz": 2.703, "gap_ev": {"r2scan": 5.231, "hse06": 6.36, "dielectric_dependent_pbe0": 8.31, "dielectric_dependent_pbe0_with_vibrations": 7.151}, "cations": {"Hf": {"anions_around": 5.75, "median_bond_angstrom": 2.091}, "Si": {"anions_around": 4.0, "median_bond_angstrom": 1.628}}, "largest_force_left_ev_angstrom": 0.057, "structure_from_learned_potential": {"lattice_angstrom": [[11.685, 0.0, 0.0], [0.0, 11.685, 0.0], [0.0, 0.0, 11.685]], "sites_fractional": [["O", 0.7302, 0.8443, 0.1852], ["Si", 0.028, 0.5074, 0.757], ["O", 0.2493, 0.1248, 0.4671], ["Si", 0.861, 0.3105, 0.7908], ["Si", 0.2465, 0.722, 0.9902], ["O", 0.0935, 0.297, 0.489], ["O", 0.9672, 0.3375, 0.2983], ["Si", 0.7296, 0.2894, 0.4451], ["Hf", 0.8307, 0.9601, 0.8842], ["O", 0.4874, 0.1435, 0.737], ["O", 0.7054, 0.8316, 0.8652], ["O", 0.1614, 0.8948, 0.794], ["N", 0.5433, 0.5685, 0.5943], ["O", 0.5457, 0.7926, 0.0195], ["Si", 0.4487, 0.0645, 0.8421], ["N", 0.2529, 0.3961, 0.0505], ["O", 0.5293, 0.6361, 0.1719], ["Si", 0.9435, 0.3109, 0.0531], ["O", 0.7686, 0.003, 0.0316], ["O", 0.9514, 0.9829, 0.7454], ["O", 0.726, 0.2745, 0.3062], ["Si", 0.3692, 0.3768, 0.6364], ["O", 0.9524, 0.896, 0.3244], ["Si", 0.4004, 0.3805, 0.0507], ["O", 0.1151, 0.0491, 0.2577], ["O", 0.9056, 0.2923, 0.9222], ["Si", 0.9817, 0.3539, 0.4333], ["Hf", 0.6107, 0.8797, 0.7206], ["O", 0.0811, 0.1418, 0.8428], ["Si", 0.115, 0.7811, 0.5029], ["O", 0.1768, 0.2661, 0.2304], ["Hf", 0.4815, 0.5216, 0.7816], ["Si", 0.5343, 0.4695, 0.4902], ["O", 0.9103, 0.2039, 0.715], ["N", 0.3252, 0.5103, 0.6917], ["Si", 0.5525, 0.158, 0.0656], ["O", 0.5123, 0.5268, 0.3653], ["O", 0.1553, 0.499, 0.2627], ["O", 0.5868, 0.0487, 0.1498], ["O", 0.1096, 0.6919, 0.393], ["Si", 0.1795, 0.2087, 0.5538], ["O", 0.0998, 0.1199, 0.6244], ["Si", 0.8585, 0.9936, 0.3644], ["O", 0.7171, 0.0313, 0.773], ["Si", 0.2733, 0.9875, 0.4854], ["O", 0.5781, 0.9829, 0.3758], ["Si", 0.0062, 0.8405, 0.0077], ["Si", 0.1317, 0.5549, 0.3917], ["O", 0.4212, 0.4406, 0.1759], ["O", 0.011, 0.6397, 0.7861], ["O", 0.5164, 0.7682, 0.4442], ["N", 0.8374, 0.3782, 0.1246], ["Si", 0.5253, 0.5123, 0.2305], ["Si", 0.4856, 0.8794, 0.3652], ["O", 0.0998, 0.5064, 0.6397], ["O", 0.4641, 0.9282, 0.8067], ["O", 0.1464, 0.8235, 0.0101], ["O", 0.7459, 0.6845, 0.0293], ["O", 0.7741, 0.9612, 0.467], ["Si", 0.0565, 0.9845, 0.3635], ["O", 0.4491, 0.4481, 0.9407], ["O", 0.317, 0.0697, 0.8734], ["O", 0.4424, 0.2463, 0.0717], ["O", 0.9388, 0.7788, 0.1087], ["N", 0.6788, 0.1717, 0.513], ["O", 0.9962, 0.9778, 0.9923], ["O", 0.1692, 0.6078, 0.0004], ["O", 0.3375, 0.734, 0.093], ["O", 0.475, 0.8426, 0.2328], ["Si", 0.6448, 0.728, 0.9447], ["Si", 0.1206, 0.1528, 0.1673], ["Si", 0.6543, 0.0316, 0.4806], ["N", 0.149, 0.9153, 0.4507], ["O", 0.2354, 0.5332, 0.4781], ["O", 0.0004, 0.1962, 0.1076], ["O", 0.9611, 0.0782, 0.4134], ["O", 0.9938, 0.7951, 0.5709], ["O", 0.8599, 0.3236, 0.49], ["Hf", 0.3171, 0.8337, 0.7257], ["Si", 0.7122, 0.9837, 0.1566], ["Si", 0.1702, 0.3896, 0.1716], ["Si", 0.5535, 0.7079, 0.5667], ["O", 0.3085, 0.7306, 0.8689], ["O", 0.1063, 0.4442, 0.8553], ["O", 0.2025, 0.1059, 0.0696], ["O", 0.3101, 0.9598, 0.6139], ["O", 0.2672, 0.2818, 0.6329], ["N", 0.2019, 0.7247, 0.6169], ["O", 0.7878, 0.0443, 0.2568], ["O", 0.4687, 0.7697, 0.6648], ["O", 0.3661, 0.9391, 0.3969], ["O", 0.7252, 0.2965, 0.7735], ["O", 0.8383, 0.6279, 0.2267], ["Si", 0.7131, 0.3306, 0.1793], ["Hf", 0.0304, 0.8007, 0.7347], ["Hf", 0.645, 0.1687, 0.6916], ["Si", 0.011, 0.1103, 0.7285], ["O", 0.9117, 0.4324, 0.7468], ["O", 0.0053, 0.4976, 0.4212], ["O", 0.6606, 0.2434, 0.0856], ["O", 0.6523, 0.3971, 0.4819], ["N", 0.0466, 0.4236, 0.0832], ["O", 0.5905, 0.6383, 0.8569], ["O", 0.5913, 0.9964, 0.5989], ["Si", 0.8091, 0.7347, 0.1433], ["Hf", 0.9345, 0.4859, 0.2188], ["O", 0.9342, 0.8106, 0.8887], ["O", 0.6724, 0.7672, 0.6116], ["Hf", 0.1646, 0.0277, 0.9268], ["Si", 0.4709, 0.7526, 0.1295], ["Si", 0.1494, 0.4727, 0.9811], ["Si", 0.2212, 0.574, 0.614], ["O", 0.6402, 0.4461, 0.1957], ["O", 0.4827, 0.3635, 0.719], ["O", 0.4258, 0.3819, 0.5091], ["O", 0.5385, 0.0964, 0.9433]]}, "structure_after_r2scan": {"lattice_angstrom": [[11.769, 0.0, -0.318], [0.0, 11.389, 0.061], [-0.318, 0.061, 11.855]], "sites_fractional": [["O", 0.7368, 0.8441, 0.1832], ["Si", 0.0364, 0.5153, 0.7602], ["O", 0.2411, 0.1194, 0.464], ["Si", 0.8627, 0.3219, 0.7867], ["Si", 0.2414, 0.7243, 0.987], ["O", 0.0962, 0.2963, 0.4908], ["O", 0.9658, 0.3255, 0.2977], ["Si", 0.7307, 0.2991, 0.4438], ["Hf", 0.8215, 0.9727, 0.885], ["O", 0.4781, 0.1286, 0.7342], ["O", 0.6929, 0.843, 0.8718], ["O", 0.1569, 0.8954, 0.782], ["N", 0.5467, 0.5695, 0.5958], ["O", 0.544, 0.8018, 0.0253], ["Si", 0.4438, 0.061, 0.8458], ["N", 0.2524, 0.391, 0.0592], ["O", 0.5195, 0.6377, 0.1678], ["Si", 0.9375, 0.3082, 0.0513], ["O", 0.772, 0.011, 0.0339], ["O", 0.9421, 0.9925, 0.7411], ["O", 0.7264, 0.2771, 0.3077], ["Si", 0.3828, 0.3656, 0.6297], ["O", 0.9419, 0.8872, 0.3361], ["Si", 0.3976, 0.3691, 0.052], ["O", 0.1023, 0.0287, 0.2495], ["O", 0.9008, 0.2942, 0.9194], ["Si", 0.9815, 0.346, 0.4304], ["Hf", 0.5995, 0.8959, 0.7235], ["O", 0.0831, 0.1463, 0.8411], ["Si", 0.1233, 0.77, 0.5043], ["O", 0.1734, 0.2506, 0.2306], ["Hf", 0.4891, 0.5075, 0.7883], ["Si", 0.539, 0.4758, 0.4875], ["O", 0.9163, 0.221, 0.7093], ["N", 0.3385, 0.4954, 0.6915], ["Si", 0.5494, 0.1559, 0.0662], ["O", 0.5064, 0.5304, 0.3619], ["O", 0.1553, 0.4872, 0.2665], ["O", 0.5906, 0.0439, 0.1464], ["O", 0.1167, 0.6825, 0.3932], ["Si", 0.1807, 0.2018, 0.554], ["O", 0.0999, 0.1191, 0.6276], ["Si", 0.8584, 0.9964, 0.3704], ["O", 0.7098, 0.0506, 0.7747], ["Si", 0.2744, 0.9812, 0.4853], ["O", 0.5783, 0.9933, 0.3757], ["Si", 0.9989, 0.8423, 0.9968], ["Si", 0.1351, 0.5428, 0.3934], ["O", 0.4371, 0.4268, 0.1728], ["O", 0.0278, 0.6518, 0.7872], ["O", 0.5275, 0.7733, 0.4489], ["N", 0.8364, 0.377, 0.1226], ["Si", 0.5296, 0.5136, 0.2312], ["Si", 0.4888, 0.8845, 0.3684], ["O", 0.1073, 0.5032, 0.6484], ["O", 0.457, 0.9203, 0.8166], ["O", 0.1391, 0.8269, 0.9963], ["O", 0.7419, 0.6851, 0.0293], ["O", 0.7765, 0.9773, 0.4724], ["Si", 0.0536, 0.9737, 0.3625], ["O", 0.4432, 0.4305, 0.9383], ["O", 0.3163, 0.0707, 0.8811], ["O", 0.4309, 0.2297, 0.0726], ["O", 0.9394, 0.7833, 0.1006], ["N", 0.672, 0.1872, 0.5153], ["O", 0.9912, 0.9832, 0.9798], ["O", 0.1679, 0.6083, 0.0131], ["O", 0.3347, 0.7525, 0.0874], ["O", 0.475, 0.847, 0.2374], ["Si", 0.6366, 0.736, 0.9492], ["Si", 0.1129, 0.1378, 0.164], ["Si", 0.6541, 0.0436, 0.4825], ["N", 0.1524, 0.9056, 0.448], ["O", 0.2347, 0.5102, 0.4846], ["O", 0.9935, 0.1881, 0.1038], ["O", 0.9695, 0.0774, 0.4116], ["O", 0.0051, 0.7851, 0.5684], ["O", 0.8637, 0.3235, 0.4882], ["Hf", 0.3146, 0.8251, 0.7234], ["Si", 0.7186, 0.9858, 0.155], ["Si", 0.1705, 0.378, 0.1739], ["Si", 0.5566, 0.7132, 0.5748], ["O", 0.2977, 0.7234, 0.8678], ["O", 0.1117, 0.4459, 0.8609], ["O", 0.1948, 0.0934, 0.071], ["O", 0.3082, 0.9584, 0.6159], ["O", 0.2804, 0.2706, 0.6265], ["N", 0.2208, 0.7129, 0.6074], ["O", 0.7898, 0.048, 0.2589], ["O", 0.4675, 0.7757, 0.6624], ["O", 0.3698, 0.9386, 0.4035], ["O", 0.7274, 0.3105, 0.7648], ["O", 0.8508, 0.6281, 0.2233], ["Si", 0.7142, 0.3373, 0.1819], ["Hf", 0.0157, 0.8165, 0.7308], ["Hf", 0.6257, 0.1901, 0.6877], ["Si", 0.0102, 0.1188, 0.7258], ["O", 0.9146, 0.4486, 0.7511], ["O", 0.0063, 0.4927, 0.4149], ["O", 0.6475, 0.2541, 0.0906], ["O", 0.6624, 0.4154, 0.4742], ["N", 0.0461, 0.418, 0.084], ["O", 0.578, 0.64, 0.8658], ["O", 0.589, 0.0073, 0.5943], ["Si", 0.8144, 0.7356, 0.1397], ["Hf", 0.942, 0.4817, 0.2189], ["O", 0.9196, 0.8128, 0.8809], ["O", 0.6707, 0.7776, 0.6309], ["Hf", 0.165, 0.0243, 0.9232], ["Si", 0.4682, 0.7625, 0.13], ["Si", 0.1478, 0.4707, 0.989], ["Si", 0.2294, 0.5614, 0.6156], ["O", 0.6523, 0.461, 0.2056], ["O", 0.5015, 0.3463, 0.7134], ["O", 0.4393, 0.3761, 0.5078], ["O", 0.5403, 0.1014, 0.9409]]}, "run_times": ["r²SCAN and HSE06 on the channel's crystal in our DFT code (8 atoms): 8 s on 16 vCPUs (Intel Xeon).", "melt, quench and vibrations of the glass with PET-MAD, 6 runs (116 atoms): 3,209 to 3,481 s each on 4 vCPUs (AMD EPYC).", "r²SCAN relaxation of the glass in our DFT code, 6 runs (116 atoms): 228 to 942 s each on 16 vCPUs (AMD EPYC, Intel Xeon).", "levels of the glass in our DFT code, once with HSE06 and twice with dielectric-dependent PBE0, 6 runs (116 atoms): 462 to 1,252 s each on 16 vCPUs (AMD EPYC, Intel Xeon).", "melt and quench of the insulator on the channel with PET-MAD, 10 runs (281 atoms): 629 to 1,725 s each on 16 vCPUs (AMD EPYC, Intel Xeon).", "r²SCAN relaxation of the stack in our DFT code, 10 runs (377 atoms): 152 to 531 s each on 16 vCPUs (AMD EPYC, Intel Xeon)."]}